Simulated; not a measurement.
{"material": "Cmcm ZrSi₂(001) on I4/mmm NbPd₃(101)", "family": "joints between two conductors", "design": {"substrate": "NbPd3", "film": "ZrSi2", "fit": 1}, "method": "One abrupt interface between two stoichiometric slabs in vacuum, at 0 K, with the film strained to the substrate. Indices are on the axes of each space group's standard setting. Each crystal was relaxed beforehand in r²SCAN+rVV10 in VASP. The learned potential PET-MAD ranked its faces and endings, and with D3 chose the arrangement, and but for magnetic metals and some other magnets set the film's thinning and inner displacements and each slab's far face, which DFT holds as they are. r²SCAN+rVV10 in our DFT code (PAW, 480 eV, dipole correction) relaxed up to 6 Å on each side of the interface, and the same atoms of each slab alone, for up to three pairs of endings. The values are those of the pair with the highest work of separation less the cost of its two cuts, which is the potential's less what the bare slabs gain in DFT.", "check_against_measurements": {"summary": "The works were compared with published values for 30 pairs. The 6 pairs of solid elements, whose values rest on estimated surface energies, were 0.27 J/m² off (root mean square), but the 24 of a metal on a carbide, nitride or boride, mostly measured as liquid drops and then raised by 28% (the median by which the solid metals' calculated surface energies exceed their liquids' measured surface tensions), were 1.3 J/m² too high on average, and their differences hardly beat predicting none (1.15 against 1.26 J/m²). The work functions of 41 faces, nearly all of elements, were 0.31 eV off, and 0.11 eV too low on average. Works between other compounds, and the distance, are unchecked. About a fifth of the library was added after this comparison: most of its magnets, ordered alloys and semimetals, every crystal of over 24 atoms, and those with Pr, Nd or a noble gas.", "properties": {"work of separation": {"bar": "missed, with an error in a change of 1.18 J/m², against a bar of 0.45 and 1.44 for predicting no change", "least_change_taken_as_resolved": "1.45 J/m²"}, "contact potential": {"bar": "missed, with an error in a change of 0.41 eV, against a bar of 0.30 and 0.82 for predicting no change", "least_change_taken_as_resolved": "0.45 eV"}}}, "warnings": ["Nothing tests how far the two crystals would react in time, or whether this interface could be grown. Other faces, endings or oxygen contents can give very different values."], "substrate": {"formula": "NbPd3", "space_group": "I4/mmm", "lattice_lengths_A": [3.896, 3.896, 7.995], "face": "(101)", "cells_in_the_ending": 1, "outer_planes_before_relaxing": "Pd, Nb at 0.9 Å, Pd at 1.8 Å, Pd at 2.6 Å", "on_the_relaxed_bare_face": "each element's outermost atom lies at a depth of 0.0 Å for Pd and 1.0 Å for Nb", "bare_work_function_eV": 4.6}, "film": {"formula": "ZrSi2", "space_group": "Cmcm", "lattice_lengths_A": [3.682, 14.811, 3.664], "face": "(001)", "cells_in_the_ending": 1, "outer_planes_before_relaxing": "ZrSi₂, ZrSi₂ at 1.8 Å", "on_the_relaxed_bare_face": "each element's outermost atom lies at a depth of 0.0 Å for Si and 0.1 Å for Zr", "note": "The lattice lengths are the unstrained crystal's, and the bare levels the strained film's.", "bare_work_function_eV": 4.29}, "fit": "2 cells of ZrSi₂(001) on 3 of NbPd₃(101), with [100] along [1-3-1], in 52.0 Å² and 90 atoms; the film is strained by −0.1% and −4.6% in the plane and +1.3% along its normal", "values": {"work_of_separation_J_per_m2": 3.69, "shortest_distance_across_A": 2.26, "contact_potential_eV": -0.31}, "standard_errors": {}, "definitions": {"work_of_separation_J_per_m2": "The energy to part the interface into two relaxed slabs, with the film still strained.", "shortest_distance_across_A": "The shortest distance between an atom of the substrate and one of the film.", "contact_potential_eV": "The film's work function less the substrate's, on the bare faces that join."}, "search": ["the learned potential PET-MAD, with D3's dispersion, relaxed 48 placings of 3 pairs of endings, and has a work of separation of 4.07 J/m² for this one", "NbPd₃ ends, before relaxing and in one cell of its face, in Pd, Nb at 0.9 Å, Pd at 1.8 Å, Pd at 2.6 Å", "ZrSi₂ ends, before relaxing and in one cell of its face, in ZrSi₂, ZrSi₂ at 1.8 Å"], "other_endings": ["in the same DFT with NbPd₃ ending in Pd, Pd at 0.9 Å, Nb at 1.8 Å, Pd at 2.6 Å, which ranks 0.22 J/m² behind: contact potential −0.34 eV and work of separation 3.47 J/m², with a bare work function of 4.62 eV for NbPd₃ and Si–Pd nearest across (its joined cell's furthest atom, of Pd, moved 0.47 Å)", "in the same DFT with NbPd₃ ending in Nb, Pd at 0.9 Å, Pd at 1.8 Å, Pd at 2.6 Å, which ranks 0.23 J/m² behind: contact potential +0.69 eV and work of separation 3.67 J/m², with a bare work function of 3.60 eV for NbPd₃ and Si–Nb nearest across (its joined cell's furthest atom, of Si, moved 0.44 Å)"], "bonding": "shortest distance across 2.26 Å (Si–Pd, the film's atom first); contacts within 1.17 times their covalent radii and 0.7 Å of both atoms' shortest: Si–Pd 9.6 per nm² at 2.26–2.64 Å, Zr–Pd 3.8 per nm² at 2.59–2.83 Å, Si–Nb 5.8 per nm² at 2.69–2.76 Å, Zr–Nb 3.8 per nm² at 3.03–3.26 Å", "structure": {"cell_A": [[5.844, 4.447, 0.0], [-5.844, 4.447, 0.0], [0.0, 0.0, 40.32]], "symbols": "Pd Pd Nb Pd Pd Pd Nb Pd Pd Pd Nb Pd Pd Pd Nb Pd Pd Pd Nb Pd Pd Pd Nb Pd Pd Pd Nb Pd Pd Pd Nb Pd Pd Pd Nb Pd Pd Pd Nb Pd Pd Pd Nb Pd Pd Pd Nb Pd Zr Si Si Zr Si Si Zr Si Si Zr Si Si Zr Si Si Zr Si Si Zr Si Si Zr Si Si Zr Si Si Zr Si Si Zr Si Si Zr Si Si Zr Si Si Zr Si Si", "substrate_atoms": 48, "positions_from_the_learned_potential_A": [[-0.0, 7.41, 7.22], [1.95, 5.57, 8.07], [-3.89, 3.8, 8.83], [-0.0, 6.43, 9.8], [1.95, 4.64, 10.66], [1.95, 7.3, 11.5], [-0.0, 5.48, 12.37], [0.0, 8.13, 13.25], [1.95, 6.33, 14.12], [0.01, 4.52, 15.02], [0.01, 7.17, 15.85], [1.96, 5.38, 16.74], [-3.87, 3.56, 17.55], [-0.01, 6.21, 18.46], [-1.78, 4.36, 19.42], [1.95, 7.12, 20.02], [1.95, 2.96, 7.22], [-1.95, 5.57, 8.07], [3.9, 3.8, 8.83], [1.95, 1.98, 9.8], [-1.95, 4.64, 10.66], [-1.95, 7.3, 11.5], [-3.9, 5.48, 12.37], [1.95, 3.68, 13.25], [-1.95, 6.33, 14.12], [-3.89, 4.53, 14.98], [1.95, 2.7, 15.87], [-1.94, 5.36, 16.74], [3.86, 3.59, 17.54], [1.88, 1.66, 18.47], [-0.02, 8.83, 19.33], [-2.09, 7.05, 19.96], [-1.95, 2.96, 7.22], [-0.0, 1.12, 8.07], [0.0, 3.8, 8.83], [-1.95, 1.98, 9.8], [-0.0, 0.2, 10.66], [0.0, 2.85, 11.5], [3.9, 5.48, 12.37], [-1.95, 3.68, 13.25], [-0.0, 1.89, 14.12], [3.89, 4.53, 14.97], [-1.95, 2.71, 15.87], [-0.01, 0.92, 16.7], [0.04, 3.53, 17.68], [-1.86, 1.75, 18.57], [1.91, 4.51, 19.35], [0.31, 2.58, 20.55], [-3.47, 4.68, 32.95], [-0.34, 0.74, 33.1], [2.17, 6.39, 32.86], [3.5, 4.74, 31.16], [-5.36, 4.11, 31.15], [-2.18, 3.06, 31.18], [-3.46, 4.65, 29.26], [-0.47, 0.86, 29.29], [2.2, 6.36, 29.25], [3.48, 4.75, 27.43], [-5.36, 4.1, 27.43], [-2.17, 3.04, 27.43], [-3.46, 4.67, 25.59], [-0.44, 0.87, 25.61], [2.19, 6.37, 25.61], [3.52, 4.73, 23.86], [-5.37, 4.17, 23.72], [-2.21, 3.07, 23.69], [-3.56, 4.79, 21.84], [-0.63, 0.7, 21.75], [2.27, 6.14, 22.04], [-0.55, 6.91, 32.95], [2.58, 2.96, 33.1], [-0.75, 4.17, 32.86], [0.57, 2.52, 31.16], [-2.44, 6.34, 31.15], [0.74, 5.28, 31.18], [-0.53, 6.88, 29.26], [2.46, 3.08, 29.29], [-0.72, 4.13, 29.25], [0.56, 2.52, 27.43], [-2.44, 6.33, 27.43], [0.75, 5.27, 27.43], [-0.54, 6.88, 25.58], [2.44, 3.05, 25.59], [-0.73, 4.13, 25.59], [0.54, 2.5, 23.74], [-2.48, 6.4, 23.67], [0.73, 5.24, 23.74], [-0.45, 6.89, 21.94], [2.41, 3.32, 21.75], [-0.84, 4.16, 21.93]], "relaxed_positions_A": [[-0.0, 7.41, 7.22], [1.95, 5.57, 8.07], [-3.89, 3.8, 8.83], [-0.0, 6.43, 9.8], [1.95, 4.64, 10.66], [1.95, 7.3, 11.5], [0.0, 5.48, 12.37], [0.0, 8.13, 13.25], [1.95, 6.33, 14.12], [0.0, 4.52, 15.01], [0.0, 7.17, 15.85], [1.96, 5.37, 16.76], [-3.88, 3.55, 17.57], [-0.0, 6.21, 18.49], [-1.8, 4.33, 19.4], [1.95, 7.17, 20.08], [1.95, 2.96, 7.22], [-1.95, 5.57, 8.07], [3.9, 3.8, 8.83], [1.95, 1.98, 9.8], [-1.95, 4.64, 10.66], [-1.95, 7.3, 11.5], [-3.9, 5.48, 12.37], [1.95, 3.68, 13.25], [-1.95, 6.33, 14.12], [-3.9, 4.53, 14.99], [1.94, 2.71, 15.86], [-1.94, 5.35, 16.77], [3.87, 3.57, 17.57], [1.88, 1.68, 18.47], [-0.01, 8.83, 19.35], [-2.08, 7.01, 20.01], [-1.95, 2.96, 7.22], [-0.0, 1.12, 8.07], [0.0, 3.8, 8.83], [-1.95, 1.98, 9.8], [-0.0, 0.2, 10.66], [0.0, 2.85, 11.5], [3.9, 5.48, 12.37], [-1.95, 3.68, 13.25], [0.0, 1.89, 14.12], [3.89, 4.52, 14.98], [-1.95, 2.73, 15.86], [-0.03, 0.91, 16.72], [0.04, 3.52, 17.66], [-1.88, 1.75, 18.57], [1.94, 4.47, 19.35], [0.29, 2.6, 20.53], [-3.39, 4.73, 33.03], [-0.26, 0.78, 33.19], [2.25, 6.43, 32.94], [3.57, 4.78, 31.24], [-5.28, 4.16, 31.23], [-2.11, 3.1, 31.26], [-3.38, 4.69, 29.34], [-0.39, 0.9, 29.37], [2.28, 6.4, 29.33], [3.56, 4.79, 27.51], [-5.28, 4.15, 27.52], [-2.1, 3.09, 27.51], [-3.39, 4.73, 25.67], [-0.35, 0.9, 25.66], [2.26, 6.42, 25.67], [3.59, 4.8, 23.92], [-5.27, 4.18, 23.76], [-2.16, 3.12, 23.74], [-3.47, 4.87, 21.87], [-0.57, 0.77, 21.85], [2.31, 5.92, 21.93], [-0.47, 6.95, 33.03], [2.66, 3.0, 33.19], [-0.67, 4.21, 32.94], [0.65, 2.56, 31.24], [-2.36, 6.38, 31.23], [0.82, 5.32, 31.26], [-0.46, 6.92, 29.34], [2.53, 3.12, 29.37], [-0.64, 4.17, 29.33], [0.64, 2.56, 27.51], [-2.36, 6.37, 27.52], [0.83, 5.31, 27.51], [-0.47, 6.94, 25.66], [2.52, 3.11, 25.65], [-0.67, 4.16, 25.63], [0.62, 2.54, 23.77], [-2.41, 6.46, 23.72], [0.8, 5.3, 23.78], [-0.41, 6.95, 21.98], [2.47, 3.37, 21.8], [-0.79, 4.18, 21.96]], "largest_force_eV_per_A": 0.043}, "run_times": ["structure search with the learned potential PET-MAD and D3 (90 atoms): 192 s on 16 vCPUs (AMD EPYC).", "r²SCAN+rVV10 relaxation of a slab in our DFT code, 7 runs (42 to 90 atoms): 44 to 288 s each on 16 vCPUs (Intel Xeon).", "r²SCAN+rVV10 single point of a slab in our DFT code, 7 runs (42 to 90 atoms): 28 to 466 s each on 16 vCPUs (AMD EPYC, Intel Xeon)."]}